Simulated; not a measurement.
{"formula": "NiCuSb", "space_group": "F-43m", "property": "relaxed structure and formation energy", "method": {"name": "r²SCAN", "program": "dft", "known_error": "On compounds other than oxides and halides in our tests, it missed measured formation enthalpies by 0.06 eV per atom and volumes by 1.6% on average. Its competing phases and elements may have used any of our builds. Put on one zero, their energies agreed within 0.13 meV per atom in nine of ten, but about one magnetic run in fifty ended in another state."}, "notes": ["A learned potential took the relaxation's first steps, and DFT finished it. No distortion of lower symmetry was looked for, except any that an order of spins or orbitals brings, so the crystal may be unstable against one.", "The values with spin–orbit coupling rest on a further run, with no atom moved. All the others leave it out.", "The hull is built from a list of measured and predicted phases of these elements, in the same method. Most of those were relaxed by a learned potential and then loosely by DFT, which in a few left the potential's cell as it was.", "In our tests the cohesive energies of 22 transition metals missed by 0.4 eV per atom on average, and a compound carries its elements' errors in proportion.", "The states at the Fermi level are averaged over about 0.1 eV.", "The formation energy is relative to ferromagnetic fcc Ni, fcc Cu and rhombohedral Sb.", "Our list of phases has no other structure of this formula, so none was compared."], "values": {"formation_energy_eV_per_atom": -0.095, "energy_above_hull_meV_per_atom": 75, "cohesive_energy_eV_per_atom": 3.79, "band_gap_eV": 0.0, "states_at_fermi_level_per_eV_per_atom": 0.48, "unenhanced_sommerfeld_coefficient_mJ_per_K2_per_mol_of_atoms": 1.12, "density_g_per_cm3": 8.4, "volume_Å3_per_atom": 16.08, "magnetic_order": "none", "formation_energy_with_spin_orbit_eV_per_atom": -0.091, "band_gap_with_spin_orbit_eV": 0.0, "states_at_fermi_level_with_spin_orbit_per_eV_per_atom": 0.48, "dimensions_of_bonding": 3, "is_polar": false, "nearest_neighbours_Å": {"Ni–Cu": 2.5, "Ni–Sb": 2.5}, "neighbours": {"Ni": "4 Cu at 2.50 Å and 4 Sb at 2.50 Å", "Cu": "4 Ni at 2.50 Å and 6 Sb at 2.89 Å", "Sb": "4 Ni at 2.50 Å and 6 Cu at 2.89 Å"}, "lowest_mixture_of_other_formulas": [{"formula": "NiSb", "space_group": "P6_3/mmc", "share_of_atoms": 0.667, "formation_energy_eV_per_atom": -0.255, "structure_is_from": "the Materials Project"}, {"formula": "Cu", "share_of_atoms": 0.333}], "energy_above_that_mixture_meV_per_atom": 75}, "structure": {"cell": {"a": 5.779}, "sites": [["Ni", "4a", 0, 0, 0], ["Cu", "4c", 0.25, 0.25, 0.25], ["Sb", "4d", 0.75, 0.75, 0.75]], "relaxed_in": "r²SCAN", "before_relaxation": {"source": "a calculated one from the Open Quantum Materials Database", "space_group": "F-43m", "cell": {"a": 5.831}, "sites": [["Ni", "4a", 0, 0, 0], ["Cu", "4c", 0.25, 0.25, 0.25], ["Sb", "4d", 0.75, 0.75, 0.75]]}}, "notes_on_the_results": {"notes": ["No lower state came from starting with parallel or opposed spins."]}, "run_times": {"relaxation_and_ground_state": ["The learned potential PET-OMat, first guess at the structure, which DFT may not use (3 atoms): 10 s on 4 vCPUs (AMD EPYC).", "r²SCAN single point, 8 runs: from 3 s (3 atoms, 9×9×9 k-mesh, light settings) to 19 s (6 atoms, 432 k-points, spin-polarised, light settings) on 4 vCPUs, summing to 65 s.", "r²SCAN relaxation, 2 runs (3 atoms): 14 s (9×9×9 k-mesh, 5 steps) and 23 s (16×16×16 k-mesh, 4 steps) on 4 vCPUs (Intel Xeon).", "r²SCAN single point with band energies (3 atoms, 1,024 k-points, bands at 145 k-points): 7 s on 4 vCPUs (Intel Xeon).", "r²SCAN single point with density of states (3 atoms, 14×14×14 k-mesh): 9 s on 4 vCPUs (Intel Xeon).", "r²SCAN+SOC single point with density of states (3 atoms, 14×14×14 k-mesh): 17 s on 4 vCPUs (Intel Xeon).", "Together these used 9.7 vCPU-minutes."]}}